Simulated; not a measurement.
{"formula": "CaY4", "space_group": "I4/m", "property": "a calculation that gave no result", "of": {"calculation": "magnetocrystalline anisotropy", "settings": {"functional": "r2SCAN", "self-consistent": false}}, "method": {"name": "magnetocrystalline anisotropy, for the crystal as relaxed in r²SCAN", "program": "dft"}, "notes": ["The remaining notes are on the crystal's structure and ground state.", "r²SCAN can give a metal moments that are too large, or that the real one lacks, and can choose the wrong order."], "structure": {"cell": {"a": 8.046, "c": 5.416}, "sites": [["Ca", "2a", 0, 0, 0], ["Y", "8h", 0.1925, 0.4015, 0]], "relaxed_in": "r²SCAN", "starting_structure": "a calculated one from the Alexandria database"}, "ground_state": {"method": "r²SCAN", "program": "dft", "energy_above_hull_meV_per_atom": 119, "magnetic_order": "antiferromagnetic"}, "notes_on_the_results": {"notes": ["The anisotropy is not settled, since the spins' response to spin–orbit coupling could not be solved."]}, "run_times": {"this_calculation": ["r²SCAN single point with force-theorem magnetic anisotropy, stopped by an error, 2 runs (10 atoms, 128 k-points, spin-polarised): 31 s to 2.4 min each on 16 vCPUs."]}}